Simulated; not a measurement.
{"formula": "Na3Ni2PtO6", "space_group": "C2/m", "property": "Bader charges", "method": {"name": "r²SCAN+U (U = 2.4 eV on Ni), with Bader's analysis of the density", "program": "our DFT code", "known_error": "In our tests on over 100 crystals, our DFT code's and VASP's mean charges of an element differed by 0.01 e in the median, and by about 0.3 e at most, in perchlorates, where our DFT code's match a calculation with all the electrons."}, "notes": ["A Bader charge is not an oxidation state: in a salt it's usually smaller, and in an alloy it also counts how the atoms share the space.", "Our own script averages the atoms' charges, and gives any maximum of the density on a bond between two like atoms of a non-metal or metalloid to those atoms.", "Electrons between the atoms, as in an electride, count as an atom's unless the density has a maximum there.", "The values leave out spin–orbit coupling.", "The remaining notes are on the crystal's structure and ground state.", "r²SCAN+U can choose the wrong magnetic order, or give one to a crystal that really has none."], "caution": "The crystal's structure or ground state is in some doubt; see the notes after the results.", "structure": {"cell": {"a": 5.29, "b": 9.158, "c": 5.495, "beta": 108.81}, "sites": [["Na", "2a", 0, 0, 0], ["Na", "4g", 0, 0.3295, 0], ["Ni", "4h", 0, 0.1667, 0.5], ["Pt", "2d", 0, 0.5, 0.5], ["O", "4i", 0.2424, 0, 0.7016], ["O", "8j", 0.2299, 0.3371, 0.7022]], "relaxed_in": "r²SCAN+U (U = 2.4 eV on Ni)", "starting_structure": "a calculated one from the Alexandria database"}, "values": {"mean_charges_e": {"Na": 0.87, "Ni": 1.31, "Pt": 1.63, "O": -1.14}, "mean_basin_volumes_Å3": {"Na": 7.5, "Ni": 8.8, "Pt": 12.3, "O": 12.3}}, "ground_state": {"method": "r²SCAN+U", "program": "our DFT code", "energy_above_hull_meV_per_atom": 0, "magnetic_order": "ferromagnetic"}, "notes_on_the_results": {"notes": ["The remaining notes are on the crystal's structure and ground state.", "The ground state's Fermi level lies about 0.2 eV below a gap of about 2.4 eV, with 1 hole between them for every 12 atoms.", "The crystal comes out as a metal with its U, which suits insulators: a U favours moments, and an order of charges or orbitals that would open a gap can be missed."]}, "run_times": {"this_property": ["Our DFT code, r²SCAN+U single point with Bader charges (12 atoms, 800 k-points, spin-polarised): 27 s on 16 vCPUs (AMD EPYC)."]}}